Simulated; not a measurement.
{"formula": "AgSbSiO5", "space_group": "Pnna", "property": "band gap under pressure", "method": {"name": "r²SCAN, from cells of slightly less and more volume with the shape and atoms relaxed, at 0 K", "program": "dft", "known_error": "In our tests of r²SCAN on nine mostly stiff crystals without moments, the gap's dE/d ln V was on average 1.0 eV from the measured one and its dE/dP 7 meV per GPa, though a soft crystal's error per GPa can be many times that."}, "notes": ["The slopes leave out spin–orbit coupling, which can change them.", "The remaining notes are on the crystal's structure and ground state.", "r²SCAN puts Cu's and Ag's filled d levels too high, so such a compound's gap is typically 0.8 to 1.5 eV too narrow, and can close."], "caution": "Some of these results are doubtful; see the notes after them.", "structure": {"cell": {"a": 12.755, "b": 10.761, "c": 6.276}, "sites": [["Ag", "8e", 0.1345, 0.093, 0.4646], ["Sb", "4a", 0, 0, 0], ["Sb", "4d", 0.8674, 0.25, 0.25], ["Si", "4c", 0.25, 0, 0.9228], ["Si", "4d", 0.4383, 0.25, 0.25], ["O", "8e", 0.0171, 0.1327, 0.7867], ["O", "8e", 0.0228, 0.6201, 0.7319], ["O", "8e", 0.1411, 0.7257, 0.0542], ["O", "8e", 0.1495, 0.0099, 0.0807], ["O", "8e", 0.2435, 0.62, 0.7364]], "relaxed_in": "r²SCAN", "starting_structure": "a calculated one from the Open Quantum Materials Database"}, "values": {"gap_slope_with_pressure_meV_per_GPa": null, "gap_slope_with_log_volume_eV": null, "least_direct_gap_slope_with_log_volume_eV": -4.41, "hydrostatic_bulk_modulus_GPa": 97.1}, "ground_state": {"method": "r²SCAN", "program": "dft", "energy_above_hull_meV_per_atom": 30, "band_gap_eV": 2.32, "band_gap_with_spin_orbit_eV": 2.26, "magnetic_order": "none"}, "notes_on_the_results": {"notes": ["With 2% less and more volume (steps of 0.02 in ln V), and the shape and atoms relaxed, the pressure changes by +2.06 and −1.83 GPa, which is a bulk modulus of 97.1 GPa. Each 1% of volume changes a by 0.33%, b by 0.28% and c by 0.39%.", "The r²SCAN gap changes by +78 meV when squeezed and by −90 meV when stretched. Those make no single slope, as the top of the valence bands moves to another k-point when squeezed. The squeezed side alone gives a dE/d ln V of −3.89 eV and the stretched side −4.48, and neither counts as a result.", "The least direct gap changes by +87 meV when squeezed and by −90 meV when stretched, so its dE/d ln V is −4.41 eV and its dE/dP is 45.4 meV per GPa."]}, "run_times": {"this_property": ["r²SCAN relaxation in a fixed cell, 8 runs (64 atoms, 54 k-points): from 32 s (2 steps) to 93 s (7 steps) on 16 vCPUs, summing to 8.7 min.", "r²SCAN single point with band energies, 3 runs (64 atoms, 12 k-points, bands at 19 k-points): 18 to 24 s each on 16 vCPUs (AMD EPYC), summing to 62 s.", "Together these used 2.6 vCPU-hours."]}}